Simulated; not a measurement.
{"formula": "La8Zn2Ga", "space_group": "C2/m", "property": "electric field gradients and quadrupole couplings", "method": {"name": "r²SCAN", "program": "dft", "known_error": "In our tests on 74 crystals, 83 quadrupole couplings of various elements lay typically 10% from the measured ones, and within 25% four times in five, though small ones can be far off."}, "notes": ["The gradients are for atoms at rest. Vzz is the tensor's principal value of largest size. A coupling is the size of eQVzz/h, for the isotope's tabulated quadrupole moment Q (Stone, IAEA, INDC(NDS)-0833, 2021). A site's number counts its element's sites in the structure's order."], "caution": "Some of these results are doubtful; see the notes after them.", "structure": {"cell": {"a": 18.898, "b": 5.16, "c": 7.539, "beta": 112.51}, "sites": [["La", "4i", 0.086, 0, 0.4618], ["La", "4i", 0.1718, 0, 0.9916], ["La", "4i", 0.3045, 0, 0.6808], ["La", "4i", 0.481, 0, 0.2292], ["Zn", "4i", 0.3285, 0, 0.3034], ["Ga", "2a", 0, 0, 0]], "relaxed_in": "r²SCAN", "starting_structure": "a calculated one from the Alexandria database"}, "values": {"sites": {"La1": {"Vzz_1e21_V_per_m2": -6.28, "asymmetry": 0.39, "isotope": "139La", "quadrupole_coupling_size_MHz": 31.3, "highest_NQR_line_MHz": 6.6}, "La2": {"Vzz_1e21_V_per_m2": -10.4, "asymmetry": 0.39, "isotope": "139La", "quadrupole_coupling_size_MHz": 51.9, "highest_NQR_line_MHz": 10.9}, "La3": {"Vzz_1e21_V_per_m2": -7.83, "asymmetry": 0.48, "isotope": "139La", "quadrupole_coupling_size_MHz": 39.0, "highest_NQR_line_MHz": 8.16}, "La4": {"Vzz_1e21_V_per_m2": -11.8, "asymmetry": 0.25, "isotope": "139La", "quadrupole_coupling_size_MHz": 58.6, "highest_NQR_line_MHz": 12.5}, "Zn": {"Vzz_1e21_V_per_m2": -2.69, "asymmetry": 0.46, "isotope": "67Zn", "quadrupole_coupling_size_MHz": 7.95, "highest_NQR_line_MHz": 2.3}, "Ga": {"Vzz_1e21_V_per_m2": -4.67, "asymmetry": 0.73, "Vzz_axis": "at 54° to its shortest bond (to La)", "isotope": "69Ga", "quadrupole_coupling_size_MHz": 19.3, "highest_NQR_line_MHz": 10.5}}}, "ground_state": {"method": "r²SCAN", "program": "dft", "energy_above_hull_meV_per_atom": 28, "magnetic_order": "none"}, "notes_on_the_results": {"notes": ["By Löwdin's projections, Ga's p orbital along the axis of Vzz holds 0.80 electrons, and the two across it 0.77 each on average. These counts move charge from anions to cations, so they compare only between sites with like neighbours, and to about 0.03 electron. In our tests an imbalance of under 0.2 electron followed the gradient poorly.", "At La1, La2, La3, La4 and Zn, a coarser mesh of k-points may change the gradient by up to a quarter, or by 0.04 × 10²¹ V/m² where it is small."]}, "run_times": {"this_property": ["r²SCAN single point with electric field gradients, 2 runs (11 atoms): 20 s (560 k-points) and 26 s (300 k-points) on 16 vCPUs.", "r²SCAN single point (11 atoms, 300 k-points): 34 s on 16 vCPUs (Intel Xeon).", "Together these used 21 vCPU-minutes."]}}